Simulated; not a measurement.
{"formula": "Sr4PdAu", "space_group": "C2/c", "property": "electric field gradients and quadrupole couplings", "method": {"name": "r²SCAN+rVV10", "program": "our DFT code", "known_error": "These runs use's own PAW data, which differ from the ground state's."}, "notes": ["The gradients are for atoms at rest. Vzz is the tensor's principal value of largest size. A coupling is the size of eQVzz/h, for the isotope's tabulated quadrupole moment Q (Stone, IAEA, INDC(NDS)-0833, 2021). A site's number counts its element's sites in the structure's order.", "Spin–orbit coupling is left out, which can move the gradients at and beside Au. In our tests it moved some heavy elements' by next to nothing, and Bi's in Bi₂Se₃ by over half."], "caution": "Some of these results are doubtful; see the notes after them.", "values": {"sites": {"Sr1": {"Vzz_1e21_V_per_m2": 3.04, "asymmetry": 0.71, "isotope": "87Sr", "quadrupole_coupling_size_MHz": 22.4, "highest_NQR_line_MHz": 3.58}, "Sr2": {"Vzz_1e21_V_per_m2": -2.85, "asymmetry": 0.38, "isotope": "87Sr", "quadrupole_coupling_size_MHz": 21.0, "highest_NQR_line_MHz": 3.46}, "Pd": {"Vzz_1e21_V_per_m2": 0.77, "asymmetry": 0.99, "isotope": "105Pd", "quadrupole_coupling_size_MHz": 12.2, "highest_NQR_line_MHz": 3.24}, "Au": {"Vzz_1e21_V_per_m2": 6.01, "asymmetry": 0.05, "Vzz_axis": "at 43° to its shortest bond (to Sr)", "isotope": "197Au", "quadrupole_coupling_size_MHz": 79.4, "highest_NQR_line_MHz": 39.7}}}, "structure": {"cell": {"a": 8.928, "b": 17.273, "c": 7.587, "beta": 125.88}, "sites": [["Sr", "8f", 0.241, 0.1891, 0.2463], ["Sr", "8f", 0.2434, 0.0545, 0.7423], ["Pd", "4e", 0, 0.071, 0.25], ["Au", "4e", 0, 0.5725, 0.25]], "relaxed_in": "r²SCAN+rVV10", "starting_structure": "a calculated one from the Alexandria database"}, "ground_state": {"method": "r²SCAN+rVV10", "program": "our DFT code", "energy_above_hull_meV_per_atom": 69, "magnetic_order": "none", "kind_of_order_is_decided_in_this_method": false}, "notes_on_the_results": {"notes": ["At Au, a coarser mesh of k-points changes the gradient by 6%.", "By Löwdin's projections in our DFT code, Au's d orbitals hold 9.70 electrons, and dxy + dx²−y² − (dxz + dyz)/2 − dz² is +0.01, with z along the axis of Vzz. These counts move charge from anions to cations, so they compare only between sites with like neighbours, and to about 0.03 electron. A positive imbalance makes Vzz more positive, but uneven p orbitals, which aren't counted, often outweigh it.", "The gradient at Pd is what is left of large parts that cancel. In our repeats of gradients over 0.3 × 10²¹ V/m² that passed our other checks, our DFT code's and VASP's sizes differed by over a quarter at 3 of 36 sites of Pd.", "The gradient at Au is less sure than the known error says. Those of linear gold(I) were 11 to 38% too small, and those of square-planar gold(III) up to 1.9 mm/s off, most of all where the measured one is near zero.", "At Sr1, Sr2 and Pd, a coarser mesh of k-points may change the gradient by up to a quarter, or by 0.04 × 10²¹ V/m² where it is small.", "Where the asymmetry is near 1, Vzz's sign and axis say little."]}, "run_times": {"this_property": ["Our DFT code, r²SCAN+rVV10 single point with electric field gradients (12 atoms, 392 k-points): 2.5 min on 4 vCPUs (Intel Xeon).", "Our DFT code, r²SCAN+rVV10 single point with electric field gradients on a coarser k-mesh as a check (12 atoms, 180 k-points): 57 s on 4 vCPUs (Intel Xeon).", "Our DFT code, r²SCAN+rVV10 single point (12 atoms, 180 k-points): 26 s on 16 vCPUs (AMD EPYC).", "Together these used 21 vCPU-minutes."]}}